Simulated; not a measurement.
{"material": "amorphous SiO₂/largely crystalline HfO₂ with an oxide layer of 75% Ba and 25% Po", "family": "dipole layers between amorphous silica and largely crystalline hafnia", "design": {"dopant": "Ba", "codopant": "Po", "share": 25}, "added_cations_1e14_per_cm2": {"Ba": 5.44, "Po": 1.81}, "method": "Learned potentials made this structure. NEP89 quenched the two films, and PET-MAD relaxed them, and then, with every mass set to 25 u, melted the middle of the stack at 5000 K, held it at 3200 K for 4.5 ps, cooled it to 1400 K in 9 ps and then to 100 K, and relaxed it. r²SCAN at 500 eV (PAW, Γ point, dipole correction) then relaxed it for up to 12 steps, towards 0.12 eV/Å. Atoms tagged 0 stayed where the potentials put them, and those tagged 2 moved as one body. The undoped stacks' and crystalline oxides' values were calculated beforehand in the DFT code, with the same PAW files. A threshold shift is the vacuum step of a blank, which is the same stack with a layer of HfO₂, less this stack's.", "check_against_measurements": "This method missed its check: for six elements, differences between mean shifts were 0.32 V off, where 0.25 was allowed and predicting no change gives 0.44. That supports a large change's direction, and not its size. The other quantities are unchecked. No measured shift was compared for Ba. No measured shift was compared for Po.", "limits": "There is no silicon channel, gate metal or fixed charge, and the layer was put at the interface by hand. The potentials have no explicit long-range electrostatics. PET-MAD's energies favour large dipoles more than r²SCAN's do, so it probably exaggerates differences between layers. The slab's free faces can set its gap. The melt's height is fixed by an assumed volume for each oxide, which the added thickness mostly repeats.", "note": "This is one small glass. Its step scatters from glass to glass by 0.6 to 1.2 V, depending on the layer, so only the mean of many is a prediction. A state's shares are as the DFT code divides it among the atoms, and another division would give other shares.", "zero_of_the_shifts": "The blank only adds HfO₂ to HfO₂, which should shift nothing, yet its vacuum step lies 0.26 ± 0.05 V from that of the stack with no layer, for an unknown cause. So the zero of these shifts is unsure by about that much, and those from the blank were mostly more negative than the measured ones.", "threshold_shift_of_all_cells_V": {"mean": -1.208, "standard_error": 0.083, "cells": 128, "mean_from_the_stack_with_no_layer": -0.944}, "r2SCAN": {"vacuum_step_hafnia_less_silica_eV": 0.472, "slab_gap_eV": 2.703, "highest_filled_state_shares": {"Si": 0.0, "O": 0.95, "Hf": 0.05, "Po": 0.0, "Ba": 0.0}, "lowest_empty_state_shares": {"Si": 0.02, "O": 0.46, "Hf": 0.0, "Po": 0.48, "Ba": 0.04}, "threshold_shift_V": -2.494, "largest_force_left_eV_per_angstrom": 0.107, "dopants": {"Ba": {"effective_coordination_number": 5.49, "oxygen_bond_angstrom": 2.691, "share_of_its_oxygens_on_Si": 0.46, "share_of_its_oxygens_on_Hf": 0.62}, "Po": {"effective_coordination_number": 3.8, "oxygen_bond_angstrom": 2.098, "share_of_its_oxygens_on_Si": 0.57, "share_of_its_oxygens_on_Hf": 0.29}}, "Si_O_Si_bridges": 42, "oxygens_on_one_Si": 12, "O_O_bonds": 0}, "structure_from_the_learned_potentials": {"cell_angstrom": [10.5, 10.5, 30.0], "elements": "Si O Si O Si O Si Si O O O Si O Si O O O Si O O O O Si O Si O O O O Si O O O O O O Si Si Si Si Si O O O O O Si O O O O O O O O O Si O O O Si Si O O O Si O Si O O Si Si O O Hf Hf O O Hf O Hf O O O O Hf Hf O Hf O Hf O O Hf O O O O O Hf O Hf O O O O Hf O O O O Hf O O Hf O O Hf Hf O O Hf O Hf Hf O Hf O O O Hf O O O Hf O O O O O O Hf Hf O Po O Ba Ba Po O Ba O Ba Ba O O O O O O Ba O", "tags": "010100001111110111111101100110010010111010000111100000100001010011010010121221122121122112221112211121211111221211112211122212121221221222121222111111111111111111", "positions_angstrom": [[3.743, 9.258, 7.426], [5.812, 1.126, 13.135], [0.996, 9.025, 6.585], [4.466, 3.602, 11.416], [5.669, 6.847, 7.592], [3.729, 0.395, 7.64], [1.188, 6.043, 6.265], [9.689, 3.949, 6.034], [9.095, 0.181, 10.495], [9.914, 6.964, 13.454], [9.431, 4.578, 12.401], [8.772, 1.421, 9.479], [1.018, 9.198, 10.606], [1.872, 5.284, 10.396], [6.398, 7.084, 9.018], [7.713, 7.532, 11.119], [2.972, 1.635, 13.142], [4.695, 3.67, 15.263], [0.381, 4.705, 10.06], [7.5, 1.772, 15.173], [4.6, 6.046, 12.5], [2.249, 4.936, 11.937], [3.985, 4.706, 6.387], [9.776, 9.389, 12.554], [3.807, 4.71, 12.495], [5.349, 4.508, 5.461], [6.988, 3.467, 7.295], [8.858, 2.814, 10.284], [2.903, 1.811, 10.375], [10.188, 5.199, 8.7], [9.614, 4.097, 7.661], [0.91, 0.893, 11.743], [8.946, 6.193, 8.984], [3.477, 3.138, 6.625], [1.837, 6.877, 10.056], [4.702, 2.614, 8.707], [6.791, 2.27, 13.851], [9.714, 5.384, 13.817], [3.805, 3.123, 10.002], [4.295, 1.884, 7.322], [8.325, 3.791, 11.494], [2.595, 9.152, 6.277], [4.532, 5.652, 7.637], [8.241, 4.316, 5.329], [0.747, 9.041, 8.196], [2.902, 4.383, 9.496], [10.25, 8.512, 13.841], [8.48, 5.257, 14.835], [5.594, 8.91, 13.278], [8.18, 1.117, 6.29], [0.695, 7.567, 5.918], [9.844, 1.242, 8.3], [0.072, 10.287, 6.097], [0.232, 5.026, 5.448], [3.528, 10.154, 11.845], [2.716, 5.594, 5.862], [6.854, 4.629, 6.143], [5.634, 1.477, 6.51], [7.288, 1.22, 8.701], [7.607, 2.774, 12.512], [9.772, 1.103, 6.648], [10.433, 10.154, 11.327], [5.046, 8.304, 7.09], [3.22, 8.6, 8.819], [7.42, 4.95, 10.735], [7.649, 6.432, 9.984], [6.85, 6.189, 6.653], [1.687, 8.365, 9.405], [0.929, 5.877, 7.876], [10.278, 2.436, 5.85], [2.547, 0.972, 11.709], [7.044, 1.832, 7.205], [0.537, 8.575, 17.365], [3.019, 3.138, 22.659], [3.357, 10.202, 20.318], [1.77, 6.63, 24.245], [5.873, 4.885, 24.669], [0.705, 1.012, 17.465], [0.218, 1.278, 19.426], [0.624, 4.881, 24.671], [1.771, 3.132, 24.245], [9.384, 6.859, 19.208], [8.268, 3.132, 22.659], [3.91, 0.204, 18.472], [0.16, 1.306, 14.842], [9.682, 8.38, 23.141], [7.02, 3.133, 24.246], [4.03, 6.129, 18.671], [3.403, 3.181, 20.426], [0.626, 8.381, 24.665], [4.433, 8.384, 23.141], [5.548, 10.134, 22.855], [4.326, 4.893, 21.08], [2.804, 1.564, 17.316], [4.433, 3.19, 18.728], [0.626, 1.383, 24.668], [8.267, 6.636, 22.658], [9.55, 1.326, 21.075], [3.527, 4.164, 14.093], [5.692, 4.894, 18.411], [3.067, 4.886, 24.617], [7.734, 6.695, 20.366], [0.296, 6.629, 22.855], [6.942, 8.542, 20.397], [9.298, 10.201, 18.976], [9.516, 8.565, 21.076], [8.066, 10.148, 20.628], [2.621, 0.085, 15.989], [0.298, 3.133, 22.855], [3.017, 10.132, 22.657], [7.279, 3.483, 18.295], [9.683, 4.881, 23.142], [6.891, 6.499, 18.457], [9.84, 3.13, 19.167], [0.685, 10.055, 15.948], [9.419, 9.027, 15.135], [8.318, 1.386, 24.617], [1.769, 10.131, 24.242], [0.149, 8.543, 19.355], [1.384, 10.042, 20.026], [4.427, 2.211, 15.948], [9.683, 1.383, 23.141], [5.875, 1.383, 24.67], [7.019, 6.633, 24.244], [8.028, 3.227, 20.298], [3.068, 8.383, 24.616], [3.22, 6.472, 20.42], [3.067, 1.384, 24.61], [1.946, 4.624, 20.238], [8.314, 4.884, 24.614], [4.433, 4.884, 23.142], [9.322, 4.91, 20.975], [8.318, 8.383, 24.617], [8.267, 10.134, 22.66], [0.196, 5.177, 19.465], [5.547, 3.133, 22.856], [3.018, 6.633, 22.658], [5.876, 8.386, 24.668], [3.972, 8.369, 20.868], [0.294, 10.132, 22.855], [6.787, 4.845, 20.401], [4.435, 1.383, 23.139], [7.021, 10.133, 24.246], [5.546, 6.635, 22.854], [4.336, 10.364, 13.853], [4.961, 4.825, 16.365], [2.316, 6.087, 16.495], [9.327, 3.191, 16.51], [1.371, 2.823, 14.2], [1.421, 7.024, 19.709], [8.755, 7.058, 16.762], [7.118, 1.386, 20.165], [6.229, 9.552, 10.879], [6.274, 1.209, 17.698], [1.959, 3.112, 16.121], [2.084, 2.027, 19.36], [0.523, 4.839, 14.588], [4.19, 1.369, 21.054], [1.274, 8.808, 14.316], [0.21, 5.253, 17.522], [6.69, 6.622, 13.412], [5.937, 3.626, 14.21]]}, "structure_after_r2SCAN": {"cell_angstrom": [10.5, 10.5, 30.0], "elements": "Si O Si O Si O Si Si O O O Si O Si O O O Si O O O O Si O Si O O O O Si O O O O O O Si Si Si Si Si O O O O O Si O O O O O O O O O Si O O O Si Si O O O Si O Si O O Si Si O O Hf Hf O O Hf O Hf O O O O Hf Hf O Hf O Hf O O Hf O O O O O Hf O Hf O O O O Hf O O O O Hf O O Hf O O Hf Hf O O Hf O Hf Hf O Hf O O O Hf O O O Hf O O O O O O Hf Hf O Po O Ba Ba Po O Ba O Ba Ba O O O O O O Ba O", "tags": "010100001111110111111101100110010010111010000111100000100001010011010010121221122121122112221112211121211111221211112211122212121221221222121222111111111111111111", "positions_angstrom": [[3.743, 9.258, 7.426], [5.718, 1.176, 13.043], [0.996, 9.025, 6.585], [4.452, 3.618, 11.366], [5.669, 6.847, 7.592], [3.729, 0.395, 7.64], [1.188, 6.043, 6.265], [9.689, 3.949, 6.034], [9.08, 0.242, 10.47], [9.842, 7.064, 13.426], [9.333, 4.67, 12.291], [8.76, 1.467, 9.455], [1.023, 9.246, 10.588], [1.866, 5.301, 10.345], [6.398, 7.084, 9.018], [7.701, 7.494, 11.154], [2.928, 1.771, 13.079], [4.67, 3.798, 15.136], [0.386, 4.693, 10.043], [7.399, 1.795, 15.063], [4.568, 6.124, 12.227], [2.224, 4.942, 11.879], [3.985, 4.706, 6.387], [9.678, 9.424, 12.431], [3.799, 4.781, 12.382], [5.349, 4.508, 5.461], [6.988, 3.467, 7.295], [8.85, 2.876, 10.212], [2.872, 1.833, 10.328], [10.188, 5.199, 8.7], [9.614, 4.097, 7.661], [0.888, 0.945, 11.704], [8.946, 6.193, 8.984], [3.477, 3.138, 6.625], [1.805, 6.897, 10.046], [4.702, 2.614, 8.707], [6.715, 2.308, 13.738], [9.608, 5.479, 13.703], [3.781, 3.138, 9.969], [4.295, 1.884, 7.322], [8.252, 3.826, 11.416], [2.595, 9.152, 6.277], [4.532, 5.652, 7.637], [8.241, 4.316, 5.329], [0.747, 9.041, 8.196], [2.889, 4.398, 9.439], [10.17, 8.623, 13.759], [8.364, 5.329, 14.697], [5.503, 8.994, 13.539], [8.18, 1.117, 6.29], [0.695, 7.567, 5.918], [9.844, 1.242, 8.3], [0.072, 10.287, 6.097], [0.232, 5.026, 5.448], [3.491, 10.206, 11.88], [2.716, 5.594, 5.862], [6.854, 4.629, 6.143], [5.634, 1.477, 6.51], [7.288, 1.22, 8.701], [7.577, 2.75, 12.402], [9.772, 1.103, 6.648], [10.426, 10.21, 11.279], [5.046, 8.304, 7.09], [3.22, 8.6, 8.819], [7.323, 4.936, 10.642], [7.625, 6.436, 9.979], [6.85, 6.189, 6.653], [1.692, 8.389, 9.411], [0.929, 5.877, 7.876], [10.278, 2.436, 5.85], [2.531, 1.028, 11.691], [7.044, 1.832, 7.205], [0.392, 8.787, 17.173], [2.768, 3.367, 22.43], [3.114, 10.423, 20.149], [1.519, 6.859, 24.016], [5.623, 5.114, 24.44], [0.549, 1.243, 17.274], [-0.008, 1.452, 19.225], [0.373, 5.11, 24.442], [1.52, 3.362, 24.016], [9.178, 7.064, 18.97], [8.018, 3.361, 22.43], [3.722, 0.368, 18.299], [0.023, 1.526, 14.653], [9.431, 8.61, 22.912], [6.77, 3.362, 24.017], [3.838, 6.338, 18.453], [3.158, 3.392, 20.24], [0.375, 8.61, 24.436], [4.182, 8.614, 22.912], [5.297, 10.363, 22.626], [4.128, 5.099, 20.807], [2.688, 1.816, 17.242], [4.081, 3.345, 18.437], [0.375, 1.612, 24.439], [8.017, 6.865, 22.43], [9.295, 1.564, 20.841], [3.539, 4.328, 13.978], [5.507, 5.053, 18.332], [2.816, 5.115, 24.388], [7.56, 6.871, 20.174], [0.045, 6.858, 22.626], [6.734, 8.714, 20.135], [9.083, 10.402, 18.744], [9.285, 8.762, 20.844], [7.836, 10.318, 20.414], [2.486, 0.351, 15.809], [0.048, 3.362, 22.626], [2.766, 10.361, 22.428], [7.042, 3.598, 18.136], [9.432, 5.11, 22.913], [6.702, 6.631, 18.241], [9.647, 3.33, 18.969], [0.566, 10.276, 15.803], [9.308, 9.219, 14.985], [8.067, 1.615, 24.388], [1.518, 10.36, 24.013], [-0.057, 8.731, 19.143], [1.146, 10.227, 19.836], [4.365, 2.338, 15.78], [9.432, 1.612, 22.912], [5.624, 1.612, 24.442], [6.768, 6.863, 24.015], [7.838, 3.375, 20.113], [2.817, 8.612, 24.387], [3.0, 6.693, 20.194], [2.816, 1.614, 24.381], [1.721, 4.835, 20.027], [8.064, 5.113, 24.385], [4.182, 5.113, 22.913], [9.098, 5.15, 20.743], [8.067, 8.612, 24.388], [8.016, 10.364, 22.431], [-0.023, 5.378, 19.243], [5.296, 3.362, 22.628], [2.767, 6.862, 22.43], [5.625, 8.615, 24.439], [3.732, 8.588, 20.645], [0.043, 10.361, 22.626], [6.594, 5.016, 20.218], [4.184, 1.612, 22.91], [6.77, 10.362, 24.017], [5.296, 6.864, 22.625], [4.229, 10.503, 13.889], [4.934, 4.975, 16.201], [2.199, 6.212, 16.366], [9.153, 3.337, 16.355], [1.311, 2.967, 14.094], [1.214, 7.212, 19.452], [8.565, 7.239, 16.562], [6.88, 1.553, 19.977], [6.416, 9.662, 11.161], [6.136, 1.278, 17.519], [1.9, 3.322, 15.98], [1.864, 2.176, 19.234], [0.416, 4.902, 14.43], [3.975, 1.595, 20.837], [1.188, 8.968, 14.19], [-0.005, 5.444, 17.296], [6.498, 6.648, 13.469], [5.914, 3.703, 14.071]]}, "run_times": ["melt and quench of 2 cells with the learned potential PET-MAD, 64 runs (162 atoms): 1,970 to 12,846 s each on 4 vCPUs (AMD EPYC, Intel Xeon).", "r²SCAN relaxation, 128 runs (162 atoms): 371 to 2,532 s each on 16 vCPUs (AMD EPYC, Intel Xeon).", "HSE06 single point, 4 runs (162 atoms): 584 to 1,464 s each on 16 vCPUs (AMD EPYC, Intel Xeon)."]}